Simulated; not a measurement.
{"series": "Ions by the loss of F from CFIX2, in the gas", "what_changes": "the ligand X", "about": "These values are gathered from the members' own records, and the series may have further members that aren't given here. A pair of members is compared in the methods that have both. The methods disagree on it if two put it in opposite orders, each by more than any stated margin, and it's otherwise too close to tell if one is within that margin. Signs are counted likewise. A percentage is null where the mean size is within the margin. Agreement between methods doesn't show that they're right.", "quantities": [{"quantity": "the threshold at 0 K of dissociative attachment, with the electron on what is lost, in eV", "methods_and_checks": ["A threshold is the least energy that an electron has to bring for the parts at rest, with no barrier or resonance calculated, and a negative one means that the step gives out energy. Single points in PySCF, in a triple-zeta basis with diffuse functions (quadruple zeta for CCSD(T)), on ωB97X-D3(BJ) structures, with a shared spin–orbit shift and, unless the value is vertical, zero-point energy. A member may never have been made. Each ion has the lowest form that any start reached. Other isomers weren't searched for, and may lie lower. Thresholds of attachment aren't checked against measurements."], "members": [{"member": "e⁻ + CH2FI → CH2I + F⁻ (X = H)", "ωB97M-V": 1.3, "PBE0-D3(BJ)": 1.29, "r²SCAN-D4": 1.18, "B2GP-PLYP-D3(BJ)": 1.17, "CCSD(T)": 1.22}, {"member": "e⁻ + CFCl2I → CCl2I + F⁻ (X = Cl)", "ωB97M-V": 1.12, "PBE0-D3(BJ)": 1.02, "r²SCAN-D4": 0.99, "B2GP-PLYP-D3(BJ)": 0.94, "CCSD(T)": 1.05}, {"member": "e⁻ + CFBr2I → CBr2I + F⁻ (X = Br)", "ωB97M-V": 1.09, "PBE0-D3(BJ)": 0.99, "r²SCAN-D4": 0.97, "B2GP-PLYP-D3(BJ)": 0.91, "CCSD(T)": 0.98}], "agreement": {"margin": 0.05, "all methods": {"on_each_member's_sign": {"agree": 3, "disagree": 0}, "on_each_pair's_order": {"agree": 2, "disagree": 0, "too_close_to_tell": 1}}, "PBE0-D3(BJ) against ωB97M-V": {"on_each_member's_sign": {"agree": 3, "disagree": 0}, "on_each_pair's_order": {"agree": 2, "disagree": 0, "too_close_to_tell": 1}, "mean_difference": -0.07, "mean_absolute_difference_as_percent_of_the_mean_size": 6.0, "mean_absolute_difference_in_changes_between_members_as_percent_of_their_mean_size": 42.9}, "r²SCAN-D4 against ωB97M-V": {"on_each_member's_sign": {"agree": 3, "disagree": 0}, "on_each_pair's_order": {"agree": 2, "disagree": 0, "too_close_to_tell": 1}, "mean_difference": -0.123, "mean_absolute_difference_as_percent_of_the_mean_size": 10.5, "mean_absolute_difference_in_changes_between_members_as_percent_of_their_mean_size": 4.8}, "B2GP-PLYP-D3(BJ) against ωB97M-V": {"on_each_member's_sign": {"agree": 3, "disagree": 0}, "on_each_pair's_order": {"agree": 2, "disagree": 0, "too_close_to_tell": 1}, "mean_difference": -0.163, "mean_absolute_difference_as_percent_of_the_mean_size": 14.0, "mean_absolute_difference_in_changes_between_members_as_percent_of_their_mean_size": 23.8}, "CCSD(T) against ωB97M-V": {"on_each_member's_sign": {"agree": 3, "disagree": 0}, "on_each_pair's_order": {"agree": 2, "disagree": 0, "too_close_to_tell": 1}, "mean_difference": -0.0867, "mean_absolute_difference_as_percent_of_the_mean_size": 7.4, "mean_absolute_difference_in_changes_between_members_as_percent_of_their_mean_size": 19.0}}}, {"quantity": "the threshold at 0 K of dissociative ionisation, in eV", "methods_and_checks": ["A threshold is the least energy that an electron has to bring for the parts at rest, with no barrier or resonance calculated, and a negative one means that the step gives out energy. Single points in PySCF, in a triple-zeta basis with diffuse functions (quadruple zeta for CCSD(T)), on ωB97X-D3(BJ) structures, with a shared spin–orbit shift and, unless the value is vertical, zero-point energy. A member may never have been made. Each ion has the lowest form that any start reached. Other isomers weren't searched for, and may lie lower. The check that follows covers only the members that are marked as within it. On 16 measured thresholds of dissociative ionisation (of halomethanes, three hydrides and three carbonyls), ωB97M-V is off by a mean of 0.25 eV (2.1%), which passes the limit of 3% that was set beforehand, as do its trends."], "members": [{"member": "e⁻ + CH2FI → CH2I⁺ + F + 2 e⁻ (X = H)", "note": "It's within the check.", "ωB97M-V": 12.99, "PBE0-D3(BJ)": 12.97, "r²SCAN-D4": 12.99, "B2GP-PLYP-D3(BJ)": 12.82, "CCSD(T)": 12.82}, {"member": "e⁻ + CFCl2I → CCl2I⁺ + F + 2 e⁻ (X = Cl)", "note": "It's within the check.", "ωB97M-V": 12.24, "PBE0-D3(BJ)": 12.08, "r²SCAN-D4": 12.07, "B2GP-PLYP-D3(BJ)": 12.04, "CCSD(T)": 12.21}, {"member": "e⁻ + CFBr2I → CBr2I⁺ + F + 2 e⁻ (X = Br)", "note": "It's within the check.", "ωB97M-V": 12.11, "PBE0-D3(BJ)": 11.91, "r²SCAN-D4": 11.91, "B2GP-PLYP-D3(BJ)": 11.85, "CCSD(T)": 12.01}], "agreement": {"margin": 0.05, "all methods": {"on_each_member's_sign": {"agree": 3, "disagree": 0}, "on_each_pair's_order": {"agree": 3, "disagree": 0}}, "PBE0-D3(BJ) against ωB97M-V": {"on_each_member's_sign": {"agree": 3, "disagree": 0}, "on_each_pair's_order": {"agree": 3, "disagree": 0}, "mean_difference": -0.127, "mean_absolute_difference_as_percent_of_the_mean_size": 1.0, "mean_absolute_difference_in_changes_between_members_as_percent_of_their_mean_size": 20.5}, "r²SCAN-D4 against ωB97M-V": {"on_each_member's_sign": {"agree": 3, "disagree": 0}, "on_each_pair's_order": {"agree": 3, "disagree": 0}, "mean_difference": -0.123, "mean_absolute_difference_as_percent_of_the_mean_size": 1.0, "mean_absolute_difference_in_changes_between_members_as_percent_of_their_mean_size": 22.7}, "B2GP-PLYP-D3(BJ) against ωB97M-V": {"on_each_member's_sign": {"agree": 3, "disagree": 0}, "on_each_pair's_order": {"agree": 3, "disagree": 0}, "mean_difference": -0.21, "mean_absolute_difference_as_percent_of_the_mean_size": 1.7, "mean_absolute_difference_in_changes_between_members_as_percent_of_their_mean_size": 10.2}, "CCSD(T) against ωB97M-V": {"on_each_member's_sign": {"agree": 3, "disagree": 0}, "on_each_pair's_order": {"agree": 3, "disagree": 0}, "mean_difference": -0.1, "mean_absolute_difference_as_percent_of_the_mean_size": 0.8, "mean_absolute_difference_in_changes_between_members_as_percent_of_their_mean_size": 15.9}}}, {"quantity": "the threshold at 0 K of dissociative attachment, with the electron on what remains, in eV", "methods_and_checks": ["A threshold is the least energy that an electron has to bring for the parts at rest, with no barrier or resonance calculated, and a negative one means that the step gives out energy. Single points in PySCF, in a triple-zeta basis with diffuse functions (quadruple zeta for CCSD(T)), on ωB97X-D3(BJ) structures, with a shared spin–orbit shift and, unless the value is vertical, zero-point energy. A member may never have been made. Each ion has the lowest form that any start reached. Other isomers weren't searched for, and may lie lower. Thresholds of attachment aren't checked against measurements."], "members": [{"member": "e⁻ + CH2FI → CH2I⁻ + F (X = H)", "ωB97M-V": 3.51, "PBE0-D3(BJ)": 3.53, "r²SCAN-D4": 3.53, "B2GP-PLYP-D3(BJ)": 3.5, "CCSD(T)": 3.44}, {"member": "e⁻ + CFCl2I → CCl2I⁻ + F (X = Cl)", "ωB97M-V": 2.31, "PBE0-D3(BJ)": 2.23, "r²SCAN-D4": 2.16, "B2GP-PLYP-D3(BJ)": 2.19, "CCSD(T)": 2.16}, {"member": "e⁻ + CFBr2I → CBr2I⁻ + F (X = Br)", "ωB97M-V": 2.11, "PBE0-D3(BJ)": 1.99, "r²SCAN-D4": 1.93, "B2GP-PLYP-D3(BJ)": 1.96, "CCSD(T)": 1.91}], "agreement": {"margin": 0.05, "all methods": {"on_each_member's_sign": {"agree": 3, "disagree": 0}, "on_each_pair's_order": {"agree": 3, "disagree": 0}}, "PBE0-D3(BJ) against ωB97M-V": {"on_each_member's_sign": {"agree": 3, "disagree": 0}, "on_each_pair's_order": {"agree": 3, "disagree": 0}, "mean_difference": -0.06, "mean_absolute_difference_as_percent_of_the_mean_size": 2.8, "mean_absolute_difference_in_changes_between_members_as_percent_of_their_mean_size": 10.0}, "r²SCAN-D4 against ωB97M-V": {"on_each_member's_sign": {"agree": 3, "disagree": 0}, "on_each_pair's_order": {"agree": 3, "disagree": 0}, "mean_difference": -0.103, "mean_absolute_difference_as_percent_of_the_mean_size": 4.4, "mean_absolute_difference_in_changes_between_members_as_percent_of_their_mean_size": 14.3}, "B2GP-PLYP-D3(BJ) against ωB97M-V": {"on_each_member's_sign": {"agree": 3, "disagree": 0}, "on_each_pair's_order": {"agree": 3, "disagree": 0}, "mean_difference": -0.0933, "mean_absolute_difference_as_percent_of_the_mean_size": 3.5, "mean_absolute_difference_in_changes_between_members_as_percent_of_their_mean_size": 10.0}, "CCSD(T) against ωB97M-V": {"on_each_member's_sign": {"agree": 3, "disagree": 0}, "on_each_pair's_order": {"agree": 3, "disagree": 0}, "mean_difference": -0.14, "mean_absolute_difference_as_percent_of_the_mean_size": 5.3, "mean_absolute_difference_in_changes_between_members_as_percent_of_their_mean_size": 9.3}}}]}